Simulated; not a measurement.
{"formula": "SrPt5Ga3", "space_group": "Cmcm", "property": "electric field gradients and quadrupole couplings", "method": {"name": "r²SCAN", "program": "dft", "known_error": "These runs use's own PAW data, which differ from the ground state's."}, "notes": ["The gradients are for atoms at rest. Vzz is the tensor's principal value of largest size. A coupling is the size of eQVzz/h, for the isotope's tabulated quadrupole moment Q (Stone, IAEA, INDC(NDS)-0833, 2021). A site's number counts its element's sites in the structure's order.", "Spin–orbit coupling is left out, which can move the gradients at and beside Pt. In our tests it moved some heavy elements' by next to nothing, and Bi's in Bi₂Se₃ by over half."], "caution": "Some of these results are doubtful; see the notes after them.", "structure": {"cell": {"a": 4.062, "b": 12.932, "c": 12.696}, "sites": [["Sr", "4c", 0, 0.1666, 0.25], ["Pt", "4a", 0, 0, 0], ["Pt", "8f", 0, 0.199, 0.572], ["Pt", "8f", 0, 0.4499, 0.1431], ["Ga", "4c", 0, 0.8947, 0.25], ["Ga", "8f", 0, 0.3815, 0.5432]], "relaxed_in": "r²SCAN", "starting_structure": "a calculated one from the Alexandria database"}, "values": {"sites": {"Sr": {"Vzz_1e21_V_per_m2": 0.46, "asymmetry": 0.9, "isotope": "87Sr", "quadrupole_coupling_size_MHz": 3.37, "highest_NQR_line_MHz": 0.523}, "Pt1": {"Vzz_1e21_V_per_m2": 17.2, "asymmetry": 0.61, "Vzz_axis": "at 55° to its shortest bond (to Ga)"}, "Pt2": {"Vzz_1e21_V_per_m2": -16.3, "asymmetry": 0.12, "Vzz_axis": "along b (towards a neighbouring Ga)"}, "Pt3": {"Vzz_1e21_V_per_m2": 17.9, "asymmetry": 0.64, "Vzz_axis": "at 26° to its shortest bond (to Ga)"}, "Ga1": {"Vzz_1e21_V_per_m2": 9.21, "asymmetry": 0.14, "isotope": "69Ga", "quadrupole_coupling_size_MHz": 38.1, "highest_NQR_line_MHz": 19.1}, "Ga2": {"Vzz_1e21_V_per_m2": -8.19, "asymmetry": 0.44, "isotope": "69Ga", "quadrupole_coupling_size_MHz": 33.9, "highest_NQR_line_MHz": 17.5}}}, "ground_state": {"method": "r²SCAN", "program": "dft", "energy_above_hull_meV_per_atom": 71, "magnetic_order": "none"}, "notes_on_the_results": {"notes": ["By Löwdin's projections in the DFT code, Pt1's d orbitals hold 9.03 electrons, and dxy + dx²−y² − (dxz + dyz)/2 − dz² is −0.06, with z along the axis of Vzz; Pt2's d orbitals hold 9.06 electrons, and dxy + dx²−y² − (dxz + dyz)/2 − dz² is +0.12, with z along the axis of Vzz; Pt3's d orbitals hold 9.02 electrons, and dxy + dx²−y² − (dxz + dyz)/2 − dz² is −0.02, with z along the axis of Vzz. These counts move charge from anions to cations, so they compare only between sites with like neighbours, and to about 0.03 electron. A positive imbalance makes Vzz more positive, but uneven p orbitals, which aren't counted, often outweigh it.", "The gradient at Pt1, Pt2 and Pt3 is what is left of large parts that cancel.", "At Sr, Ga1 and Ga2, a coarser mesh of k-points may change the gradient by up to a quarter, or by 0.04 × 10²¹ V/m² where it is small.", "We haven't compared a gradient at Pt1, Pt2 and Pt3 with measurement, so the known error doesn't cover it.", "Where the asymmetry is near 1, Vzz's sign and axis say little."]}, "run_times": {"this_property": ["r²SCAN single point with electric field gradients (18 atoms, 640 k-points): 6.4 min on 4 vCPUs (Intel Xeon).", "r²SCAN single point with electric field gradients on a coarser k-mesh as a check (18 atoms, 288 k-points): 64 s on 4 vCPUs (Intel Xeon).", "r²SCAN single point (18 atoms, 288 k-points): 40 s on 16 vCPUs (Intel Xeon).", "Together these used 41 vCPU-minutes."]}}